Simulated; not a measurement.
{"formula": "HfWGa", "space_group": "Pmmn", "property": "relaxed structure and formation energy", "method": {"name": "r²SCAN", "program": "dft", "known_error": "On alloys and other crystals with few anions or none in our tests, it missed measured formation enthalpies by 0.05 eV per atom and volumes by 1.5% on average. Its competing phases and elements may have used any of our builds. Put on one zero, their energies agreed within 0.13 meV per atom in nine of ten, but about one magnetic run in fifty ended in another state."}, "notes": ["A learned potential took the relaxation's first steps, and DFT finished it. No distortion of lower symmetry was looked for, except any that an order of spins or orbitals brings, so the crystal may be unstable against one.", "The values with spin–orbit coupling rest on a further run, with no atom moved. All the others leave it out.", "The hull is built from a list of measured and predicted phases of these elements, in the same method. Most of those were relaxed by a learned potential and then loosely by DFT, which in a few left the potential's cell as it was.", "In our tests the cohesive energies of 22 transition metals missed by 0.4 eV per atom on average, and a compound carries its elements' errors in proportion.", "The states at the Fermi level are averaged over about 0.1 eV.", "The formation energy is relative to hcp Hf, bcc W and α-Ga.", "Our list of phases has no other structure of this formula, so none was compared."], "values": {"formation_energy_eV_per_atom": -0.323, "energy_above_hull_meV_per_atom": 80, "cohesive_energy_eV_per_atom": 6.05, "band_gap_eV": 0.0, "states_at_fermi_level_per_eV_per_atom": 0.38, "unenhanced_sommerfeld_coefficient_mJ_per_K2_per_mol_of_atoms": 0.89, "density_g_per_cm3": 13.72, "volume_Å3_per_atom": 17.43, "magnetic_order": "none", "formation_energy_with_spin_orbit_eV_per_atom": -0.32, "band_gap_with_spin_orbit_eV": 0.0, "states_at_fermi_level_with_spin_orbit_per_eV_per_atom": 0.4, "dimensions_of_bonding": 3, "is_polar": false, "nearest_neighbours_Å": {"W–Ga": 2.66, "Hf–Ga": 2.77}, "neighbours": {"Hf": "5 Ga (4 at 2.77 and 1 at 2.80 Å), 4 W (2 at 3.11 and 2 at 3.38 Å) and 6 Hf (4 at 3.39 and 2 at 3.51 Å)", "W": "4 Ga (2 at 2.66 and 2 at 2.75 Å), 6 W (4 at 2.68 and 2 at 3.51 Å) and 4 Hf (2 at 3.11 and 2 at 3.38 Å)", "Ga": "4 W (2 at 2.66 and 2 at 2.75 Å) and 5 Hf (4 at 2.77 and 1 at 2.80 Å)"}, "shortest_distances_of_other_pairs_Å": {"Ga–Ga": 3.51}, "lowest_mixture_of_other_formulas": [{"formula": "HfGa", "space_group": "I4_1/amd", "share_of_atoms": 0.667, "formation_energy_eV_per_atom": -0.604, "structure_is_by_analogy": true}, {"formula": "W", "share_of_atoms": 0.333}], "energy_above_that_mixture_meV_per_atom": 80}, "structure": {"origin_choice": 2, "cell": {"a": 3.509, "b": 4.044, "c": 7.369}, "sites": [["Hf", "2a", 0.25, 0.25, 0.1415], ["W", "2b", 0.25, 0.75, 0.5098], ["Ga", "2a", 0.25, 0.25, 0.7618]], "relaxed_in": "r²SCAN", "before_relaxation": {"source": "a calculated one from the Alexandria database", "space_group": "Pmmn", "origin_choice": 2, "cell": {"a": 3.479, "b": 4.129, "c": 7.403}, "sites": [["Hf", "2a", 0.25, 0.25, 0.1425], ["W", "2b", 0.25, 0.75, 0.5137], ["Ga", "2a", 0.25, 0.25, 0.7629]]}}, "notes_on_the_results": {"notes": ["The HfGa in the mixture lies 29 meV per atom below a measured form, which is in space group Pbcm (COD 1522450).", "No lower state came from starting with parallel spins."]}, "run_times": {"relaxation_and_ground_state": ["The learned potential PET-MAD, first guess at the structure, which DFT may not use (6 atoms): 21 s on 4 vCPUs (Intel Xeon).", "r²SCAN single point, 5 runs (6 atoms): from 6 s (320 k-points, light settings) to 14 s (320 k-points, spin-polarised, light settings) on 4 vCPUs (AMD EPYC), summing to 50 s.", "r²SCAN relaxation (6 atoms, 360 k-points, 7 steps): 17 s on 4 vCPUs (AMD EPYC).", "r²SCAN relaxation (6 atoms, 810 k-points, 7 steps): 15 s on 16 vCPUs (AMD EPYC).", "r²SCAN single point with band energies (6 atoms, 432 k-points, bands at 366 k-points): 7 s on 16 vCPUs (AMD EPYC).", "r²SCAN single point with density of states (6 atoms, 160 k-points, 1,280-point k-mesh for the density of states): 19 s on 4 vCPUs (AMD EPYC).", "r²SCAN+SOC single point with density of states (6 atoms, 160 k-points, 1,280-point k-mesh for the density of states): 20 s on 16 vCPUs (AMD EPYC).", "Together these used 18 vCPU-minutes."]}}